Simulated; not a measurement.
{"formula": "NiSnF6·6H2O", "space_group": "R-3", "property": "Mössbauer parameters", "of": {"nucleus": "119Sn"}, "method": {"name": "r²SCAN+rVV10", "program": "dft", "known_error": "In our tests its isomer shifts missed 27 measured ones by 0.12 mm/s on average, and its splittings were typically a quarter off, and too large for tin(II)."}, "notes": ["The parameters are for atoms at rest. Velocities are for the γ ray of 23.87 keV. They are calculated without the U, on the structure and in the magnetic order that r²SCAN+U+rVV10 gave. The splitting has the sign of eQVzz, for the excited level's tabulated quadrupole moment Q of −132 mb (Stone, IAEA, INDC(NDS)-0833, 2021).", "The hyperfine field rests on the calculated magnetic order, leaves out its orbital and dipolar parts, and isn't given as a value. At Sb in Pd₂MnSb it was 15% too large (Phys. Rev. C 13, OSTI 7362589).", "The isomer shift is against CaSnO₃ or SnO₂, from the density at the nucleus by a straight line that is fitted to the measured shifts of 27 sites. How well it ranks similar crystals hasn't been tested.", "Spin–orbit coupling is left out, which can move the gradients at and beside Sn. In our tests it moved some heavy elements' by next to nothing, and Bi's in Bi₂Se₃ by over half.", "The gradients are those of the magnetic state, whose order, uneven filling of the orbitals or slight distortion can give a site a gradient or an asymmetry that the structure's symmetry forbids.", "The remaining notes are on the crystal's structure and ground state.", "In our tests on oxides of divalent Mn or Ni, the gap in r²SCAN with a U was mostly too narrow, by up to 1.8 eV.", "r²SCAN+U+rVV10 can choose the wrong magnetic order, or give one to a crystal that really has none."], "caution": "The crystal's structure or ground state is in some doubt; see the notes after the results.", "values": {"sites": {"Sn": {"isomer_shift_mm_per_s": -0.28, "quadrupole_splitting_mm_per_s": -0.01, "Vzz_1e21_V_per_m2": 0.117, "asymmetry": 0, "Vzz_axis": "along c", "contact_hyperfine_field_T": null}}}, "structure": {"cell": {"a": 9.608, "c": 9.85}, "sites": [["Ni", "3a", 0, 0, 0], ["Sn", "3b", 0, 0, 0.5], ["O", "18f", 0.0113, 0.1828, 0.8854], ["H", "18f", 0.038, 0.1938, 0.7893], ["H", "18f", 0.0527, 0.5898, 0.7676], ["F", "18f", 0.082, 0.1927, 0.6157]], "relaxed_in": "r²SCAN+U+rVV10 (U = 2.4 eV on Ni)", "starting_structure": "a calculated one from the Open Quantum Materials Database"}, "ground_state": {"method": "r²SCAN+U+rVV10", "program": "dft", "energy_above_hull_meV_per_atom": 0, "magnetic_order": "ferromagnetic", "kind_of_order_is_decided_in_this_method": false}, "notes_on_the_results": {"notes": ["At Sn the calculation gives a contact hyperfine field of −0.3 T, counted as positive along the crystal's net spin moment.", "By Löwdin's projections, Sn's valence shell holds 0.72 s and 1.20 p electrons, of which the p orbital along the axis of Vzz holds 0.40 electrons, and the two across it 0.40 each on average. These counts move charge from anions to cations, so they compare only between sites with like neighbours, and to about 0.03 electron. In our tests an imbalance of under 0.2 electron followed the gradient poorly. In a few test crystals an s electron was worth about +3.6 mm/s of shift, and a p electron −0.4.", "The remaining notes are on the crystal's structure and ground state.", "The magnetic order is undecided, since the lowest states are too close to rank with confidence."]}, "run_times": {"this_property": ["r²SCAN+rVV10 single point, 2 runs (26 atoms, spin-polarised): 10 s (54 k-points) and 11 s (160 k-points) on 16 vCPUs (AMD EPYC).", "r²SCAN+rVV10 single point with electric field gradients (26 atoms, 160 k-points, spin-polarised): 24 s on 16 vCPUs (AMD EPYC).", "r²SCAN+rVV10 single point (26 atoms, 160 k-points, spin-polarised): 23 s on 16 vCPUs (AMD EPYC).", "Together these used 18 vCPU-minutes."]}}